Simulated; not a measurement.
{"formula": "Cs3Cu2HgF9", "space_group": "C2", "property": "electric field gradients and quadrupole couplings", "method": {"name": "r²SCAN+U (U = 3 eV on Cu)", "program": "dft", "known_error": "These runs use the DFT code's usual PAW data, as the ground state did."}, "notes": ["The gradients are for atoms at rest. Vzz is the tensor's principal value of largest size. A coupling is the size of eQVzz/h, for the isotope's tabulated quadrupole moment Q (Stone, IAEA, INDC(NDS)-0833, 2021). A site's number counts its element's sites in the structure's order.", "Spin–orbit coupling is left out, which can move the gradients at and beside Hg. In our tests it moved some heavy elements' by next to nothing, and Bi's in Bi₂Se₃ by over half.", "We haven't compared a gradient at Hg with measurement, so the known error doesn't cover it.", "The gradients are those of the magnetic state, whose order, uneven filling of the orbitals or slight distortion can give a site a gradient or an asymmetry that the structure's symmetry forbids. Where it makes a site's atoms differ, the largest is given. An NQR line leaves out the hyperfine field of that order, which would split it.", "The remaining notes are on the crystal's structure and ground state.", "In our tests on five chlorides and bromides, the gap in r²SCAN with a U was up to 1.5 eV too narrow. We have tested no fluoride, whose gap may be several eV too narrow.", "r²SCAN+U can choose the wrong magnetic order, or give one to a crystal that really has none.", "With a U, an order of the d orbitals can distort a crystal far more than it really does."], "caution": "Some of these results are doubtful; see the notes after them.", "values": {"sites": {"Cs1": {"Vzz_1e21_V_per_m2": 3.04, "asymmetry": 0.29, "isotope": "133Cs", "quadrupole_coupling_size_MHz": 0.252, "highest_NQR_line_MHz": 0.054}, "Cs2": {"Vzz_1e21_V_per_m2": 3.09, "asymmetry": 0.27, "isotope": "133Cs", "quadrupole_coupling_size_MHz": 0.256, "highest_NQR_line_MHz": 0.055}, "Cu": {"Vzz_1e21_V_per_m2": -21.2, "asymmetry": 0.5, "isotope": "63Cu", "quadrupole_coupling_size_MHz": 113, "highest_NQR_line_MHz": 58.6}, "Hg": {"Vzz_1e21_V_per_m2": -2.04, "asymmetry": 0.83, "Vzz_axis": "at 47° to its shortest bond (to F)", "isotope": "201Hg", "quadrupole_coupling_size_MHz": 19.0, "highest_NQR_line_MHz": 10.6}, "F1": {"Vzz_1e21_V_per_m2": 13.5, "asymmetry": 0.0}, "F2": {"Vzz_1e21_V_per_m2": 11.1, "asymmetry": 0.0}, "F3": {"Vzz_1e21_V_per_m2": 13.3, "asymmetry": 0.08}, "F4": {"Vzz_1e21_V_per_m2": 13.3, "asymmetry": 0.07}, "F5": {"Vzz_1e21_V_per_m2": 11.4, "asymmetry": 0.1}}}, "structure": {"cell": {"a": 10.522, "b": 6.285, "c": 7.592, "beta": 93.22}, "sites": [["Cs", "2a", 0, 0, 0], ["Cs", "4c", 0.1709, 0.4916, 0.6729], ["Cu", "4c", 0.156, 0.4917, 0.1678], ["Hg", "2b", 0, 0.9807, 0.5], ["F", "2a", 0, 0.5107, 0], ["F", "4c", 0.0783, 0.2383, 0.331], ["F", "4c", 0.0861, 0.7117, 0.3125], ["F", "4c", 0.1869, 0.9953, 0.6791], ["F", "4c", 0.2315, 0.2951, 0.0213]], "relaxed_in": "r²SCAN+U (U = 3 eV on Cu)", "starting_structure": "a calculated one from the Alexandria database"}, "ground_state": {"method": "r²SCAN+U", "program": "dft", "energy_above_hull_meV_per_atom": 22, "magnetic_order": "antiferromagnetic"}, "notes_on_the_results": {"notes": ["Where the asymmetry is near 1, Vzz's sign and axis say little.", "The remaining notes are on the crystal's structure and ground state.", "The crystal's relaxation began in space group P-3m1 with 15 atoms in the primitive cell, and didn't keep that symmetry.", "The electrons with a U may settle in several states, and this is the lowest that a search found in this cell."]}, "run_times": {"this_property": ["r²SCAN+U single point with electric field gradients (30 atoms, 72 k-points, spin-polarised): 47 s on 16 vCPUs (Intel Xeon)."]}}